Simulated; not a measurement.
{"formula": "Tl2Ti4O9", "space_group": "C2/m", "property": "spin–orbit splittings at the band edges", "method": {"name": "r²SCAN with spin–orbit coupling", "program": "dft", "known_error": "In our tests on 11 semiconductors with no atom heavier than tellurium, r²SCAN's split-off energies were typically 5% under the measured ones (in Carrier and Wei, arXiv:cond-mat/0403409), while its gaps are usually too narrow, and its spin splittings have had only one test against measurement (Sakano et al., arXiv:1205.3005)."}, "notes": ["The bands, and so the gap, were made self-consistent with spin–orbit coupling, with no atom moved.", "The crystal has an inversion, which with time reversal keeps every level twofold, so no band's spins are split.", "Coordinates of k are in the reciprocal axes of the conventional cell.", "The remaining notes are on the crystal's structure and ground state.", "In a wide-gap oxide of Ti, V, Nb, Ta, Mo or W, the gap in r²SCAN is typically 0 to 15% below the measured edge of absorption, by our tests."], "structure": {"cell": {"a": 19.281, "b": 3.764, "c": 12.091, "beta": 106.79}, "sites": [["Tl", "4i", 0.0108, 0, 0.3211], ["Tl", "4i", 0.0836, 0, 0.086], ["Ti", "4i", 0.2545, 0, 0.8326], ["Ti", "4i", 0.2961, 0, 0.6033], ["Ti", "4i", 0.3349, 0, 0.377], ["Ti", "4i", 0.371, 0, 0.1376], ["O", "4i", 0.156, 0, 0.8561], ["O", "4i", 0.1948, 0, 0.6418], ["O", "4i", 0.2314, 0, 0.4222], ["O", "4i", 0.2672, 0, 0.2006], ["O", "4i", 0.3152, 0, 0.9727], ["O", "4i", 0.3342, 0, 0.7575], ["O", "4i", 0.372, 0, 0.5376], ["O", "4i", 0.4092, 0, 0.3177], ["O", "4i", 0.4571, 0, 0.1236]], "relaxed_in": "r²SCAN", "starting_structure": "a measured one from the Crystallography Open Database"}, "values": {"r²SCAN_gap_without_the_coupling_eV": 3.11, "r²SCAN_gap_with_the_coupling_eV": 3.09, "valence_top_at": "near k = (1, 0.47, −0.5)", "conduction_bottom_at": "zone-boundary point k = (1, 0, 0)", "valence_spin_splitting_meV": 0, "valence_spin_splitting_coefficient_α_eV_Å": 0, "conduction_spin_splitting_meV": 0, "conduction_spin_splitting_coefficient_α_eV_Å": 0}, "ground_state": {"method": "r²SCAN", "program": "dft", "energy_above_hull_meV_per_atom": 1, "magnetic_order": "none"}, "notes_on_the_results": {"notes": ["Without the coupling, neither edge is a threefold level that lies clear of the other bands, so no split-off energy is given."]}, "run_times": {"this_property": ["r²SCAN+SOC single point with band energies (30 atoms, 24 k-points, with a search for the band edges over many further k-points): 32 s on 16 vCPUs (AMD EPYC)."]}}